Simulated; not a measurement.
{"material": "amorphous Si₀.₈Ga₀.₂O₁.₉ on InAs", "family": "amorphous insulators on silicon, germanium and other cubic channels", "design": {"channel": "InAs", "host": "Si", "guest": "Ga", "share": 0.2, "nitrogen": 0}, "what": "one periodic stack of amorphous Si₀.₈Ga₀.₂O₁.₉ and InAs(001), with two interfaces", "formula": "Ga12In48As40O126Si48", "method": "A stack is periodic, with two abrupt interfaces on InAs(001), and has no native oxide, interlayer, hydrogen or fixed charge. Both of the channel's faces end in In. The insulator has just enough extra anions to take the electrons of the faces' cut bonds. The insulator was melted and quenched between the faces by the learned potential PET-MAD, with every mass set to 25 u, under restraints that keep the channel whole, its back bonds free of anions, the anions apart and the film unpolarised. Then r²SCAN relaxed it for up to about eight steps at one k-point, with the channel's inner planes held, and lined up the two sides by the potentials at their atoms. The insulator's edges are medians over 6 cells of the glass alone, which PET-MAD quenched and r²SCAN relaxed. They are from PBE0 with 1/ε∞ of exact exchange, in one snapshot of PET-MAD's zero-point and 300 K vibrations. The channel's edges are HSE06's at r²SCAN's lattice, with the valence edge raised as spin–orbit coupling raises r²SCAN's. The code is our DFT code, but for the channel's lattice and spin–orbit shift and the glass's ε∞, which are VASP's.", "check_against_measurements": {"summary": "This method failed its check, against internal photoemission from one group on 12 channels and photoemission from seven groups on silicon. Between channels, a change in the insulator's conduction edge over the channel's valence edge was 0.68 eV off (root mean square), where 0.5 was allowed and predicting no change gives 0.70. A change of insulator was 0.69 eV off for electrons, against 0.64, and 0.87 for holes, against 0.92. Without silica, both were about twice as far off as predicting no change. Against internal photoemission, the conduction edges of insulators other than silica lay 0.5 eV too low on silicon, on average, and 0.5 eV too high on germanium. Barriers for holes were 0.7 eV too high on average, and Al₂O₃'s and HfO₂'s on silicon 0.9 to 2.3 eV too high. Nine of the alloy channels weren't compared, SiGe among them. The channel's gap, which the barrier for electrons subtracts, is unchecked, as are the density, the permittivity and the bonds.", "properties": {}}, "caveats": ["The potential feels no long-range field, and it sets where the ions near the interface end up, and so the interface's dipole. Melting eight pairs again in r²SCAN moved their mean barriers by up to 0.7 eV, and the standard errors leave that out.", "A stack has a gap if r²SCAN gives it over 0.3 eV at its one k-point. The others are averaged in, and the mean is unsound if they are the majority.", "By our own rule, a cell is partly crystallised if its cations' strongest Bragg peak is over half a perfect crystal's. Glassy ones have 0.15 to 0.4 of it, and some lie between.", "The hybrid's gaps of these glasses can miss those of real films by about 2 eV either way. Silica's is 9.9 eV against a measured 8.9 (Afanas'ev and Stesmans, 2000)."], "this_stack": {"electron_barrier_ev": 4.646, "hole_barrier_ev": 3.338, "r2scan_gap_at_one_k_point_ev": 1.149}, "mean_of_all_stacks": {"electron_barrier_ev": 4.31, "hole_barrier_ev": 3.673, "percent_with_a_gap": 90.0}, "partly_crystallised": false, "strongest_bragg_peak_of_the_cations": 0.208, "mean_atom_of_the_channel_faces": {"bonds_to_insulator_anions": 2.125, "bonds_to_insulator_cations": 0.125, "bonds_along_the_face": 0.0, "share_with_under_four_bonds": 0.125}, "largest_force_left_ev_angstrom": 0.045, "quench_ps": 13.8, "structure_from_learned_potential": {"lattice_angstrom": [[12.219, 0.0, 0.0], [0.0, 12.219, 0.0], [0.0, 0.0, 35.288]], "sites_fractional": [["In", 0.9791, 0.977, 0.4256], ["In", 0.1949, 0.2209, 0.4336], ["In", 0.0214, 0.5339, 0.4275], ["In", 0.2517, 0.7495, 0.4277], ["In", 0.4559, 0.9609, 0.4265], ["In", 0.8148, 0.2666, 0.4357], ["In", 0.5357, 0.5253, 0.4261], ["In", 0.7669, 0.7732, 0.4292], ["As", 0.1278, 0.3814, 0.3891], ["As", 0.3648, 0.1342, 0.3952], ["As", 0.1236, 0.8723, 0.3857], ["As", 0.3813, 0.6227, 0.3872], ["As", 0.6441, 0.3661, 0.3953], ["As", 0.8761, 0.1254, 0.385], ["As", 0.6209, 0.8818, 0.3886], ["As", 0.8738, 0.6317, 0.387], ["In", 0.0039, 0.2551, 0.3449], ["In", 0.2507, 0.0034, 0.3466], ["In", 0.0004, 0.7507, 0.3438], ["In", 0.2548, 0.5005, 0.345], ["In", 0.5015, 0.2518, 0.349], ["In", 0.7456, 0.0024, 0.3447], ["In", 0.5013, 0.7515, 0.3449], ["In", 0.7508, 0.4979, 0.3463], ["As", 0.125, 0.125, 0.303], ["As", 0.375, 0.375, 0.303], ["As", 0.125, 0.625, 0.303], ["As", 0.375, 0.875, 0.303], ["As", 0.625, 0.125, 0.303], ["As", 0.875, 0.375, 0.303], ["As", 0.625, 0.625, 0.303], ["As", 0.875, 0.875, 0.303], ["In", 0.0, 0.0, 0.2597], ["In", 0.25, 0.25, 0.2597], ["In", 0.0, 0.5, 0.2597], ["In", 0.25, 0.75, 0.2597], ["In", 0.5, 0.0, 0.2597], ["In", 0.75, 0.25, 0.2597], ["In", 0.5, 0.5, 0.2597], ["In", 0.75, 0.75, 0.2597], ["As", 0.125, 0.375, 0.2164], ["As", 0.375, 0.125, 0.2164], ["As", 0.125, 0.875, 0.2164], ["As", 0.375, 0.625, 0.2164], ["As", 0.625, 0.375, 0.2164], ["As", 0.875, 0.125, 0.2164], ["As", 0.625, 0.875, 0.2164], ["As", 0.875, 0.625, 0.2164], ["In", 0.0, 0.25, 0.1731], ["In", 0.25, 0.0, 0.1731], ["In", 0.0, 0.75, 0.1731], ["In", 0.25, 0.5, 0.1731], ["In", 0.5, 0.25, 0.1731], ["In", 0.75, 0.0, 0.1731], ["In", 0.5, 0.75, 0.1731], ["In", 0.75, 0.5, 0.1731], ["As", 0.125, 0.125, 0.1298], ["As", 0.375, 0.375, 0.1298], ["As", 0.125, 0.625, 0.1298], ["As", 0.375, 0.875, 0.1298], ["As", 0.625, 0.125, 0.1298], ["As", 0.875, 0.375, 0.1298], ["As", 0.625, 0.625, 0.1298], ["As", 0.875, 0.875, 0.1298], ["In", 0.9976, 0.007, 0.0878], ["In", 0.249, 0.2573, 0.084], ["In", 0.0023, 0.4983, 0.0885], ["In", 0.2421, 0.7619, 0.0873], ["In", 0.4877, 0.0125, 0.088], ["In", 0.7475, 0.2515, 0.0848], ["In", 0.5023, 0.4994, 0.0846], ["In", 0.748, 0.7499, 0.0879], ["As", 0.1249, 0.3938, 0.04], ["As", 0.375, 0.1329, 0.0401], ["As", 0.1248, 0.8925, 0.0443], ["As", 0.372, 0.6391, 0.0442], ["As", 0.6311, 0.3794, 0.0371], ["As", 0.8833, 0.1366, 0.0439], ["As", 0.6282, 0.8939, 0.0503], ["As", 0.8787, 0.6233, 0.0472], ["In", 0.0068, 0.2594, 0.9967], ["In", 0.2151, 0.0468, 0.9981], ["In", 0.9711, 0.782, 0.0084], ["In", 0.2161, 0.5576, 0.0012], ["In", 0.5037, 0.252, 0.9944], ["In", 0.775, 0.9858, 0.0045], ["In", 0.5086, 0.7667, 0.0097], ["In", 0.783, 0.4902, 0.9985], ["O", 0.3471, 0.3369, 0.5238], ["O", 0.8402, 0.5385, 0.7186], ["O", 0.087, 0.621, 0.7278], ["O", 0.391, 0.3551, 0.6512], ["Si", 0.6665, 0.0504, 0.6868], ["Si", 0.3195, 0.7, 0.8014], ["Si", 0.1274, 0.6285, 0.8569], ["O", 0.9774, 0.2655, 0.5935], ["O", 0.0323, 0.2038, 0.7197], ["O", 0.0261, 0.6777, 0.8334], ["O", 0.1162, 0.6882, 0.9785], ["O", 0.9961, 0.0519, 0.6031], ["Ga", 0.7725, 0.6073, 0.6767], ["O", 0.6368, 0.9898, 0.9365], ["O", 0.788, 0.806, 0.9889], ["O", 0.81, 0.3549, 0.6732], ["O", 0.5566, 0.322, 0.8673], ["Si", 0.716, 0.6265, 0.5625], ["Si", 0.9084, 0.4376, 0.4946], ["Si", 0.67, 0.1153, 0.9426], ["Si", 0.0156, 0.2242, 0.8428], ["O", 0.851, 0.8401, 0.6196], ["O", 0.2681, 0.7502, 0.7636], ["Si", 0.5661, 0.6001, 0.6305], ["O", 0.5048, 0.4078, 0.7858], ["Ga", 0.6041, 0.8689, 0.9099], ["Si", 0.5677, 0.0781, 0.7633], ["O", 0.2473, 0.4815, 0.6941], ["O", 0.6475, 0.6539, 0.5245], ["O", 0.2668, 0.3726, 0.904], ["O", 0.1593, 0.262, 0.4923], ["Si", 0.9083, 0.1529, 0.5988], ["Si", 0.5432, 0.4497, 0.8807], ["Si", 0.9773, 0.9113, 0.9373], ["O", 0.8083, 0.1839, 0.6267], ["O", 0.4934, 0.9692, 0.5132], ["O", 0.1529, 0.3429, 0.561], ["Si", 0.7742, 0.518, 0.8632], ["O", 0.7363, 0.2786, 0.5439], ["Si", 0.0565, 0.6753, 0.9373], ["O", 0.1563, 0.3033, 0.7685], ["O", 0.1038, 0.9255, 0.9283], ["Si", 0.5695, 0.6617, 0.4882], ["Si", 0.78, 0.1637, 0.5269], ["O", 0.5687, 0.0492, 0.6548], ["O", 0.2401, 0.2688, 0.6984], ["O", 0.2909, 0.7601, 0.5919], ["O", 0.053, 0.0581, 0.5303], ["Ga", 0.2481, 0.2944, 0.8081], ["O", 0.4278, 0.3666, 0.72], ["O", 0.0052, 0.6985, 0.5998], ["O", 0.4488, 0.0261, 0.7712], ["Si", 0.4431, 0.8474, 0.5229], ["O", 0.2343, 0.6556, 0.8332], ["O", 0.8986, 0.7212, 0.7735], ["O", 0.9645, 0.7751, 0.9376], ["Si", 0.324, 0.3696, 0.6911], ["O", 0.6189, 0.0164, 0.7272], ["O", 0.2905, 0.5286, 0.9519], ["O", 0.8678, 0.3156, 0.7621], ["O", 0.2059, 0.099, 0.7437], ["O", 0.9658, 0.4907, 0.7853], ["Si", 0.7546, 0.8529, 0.6506], ["Si", 0.9922, 0.5833, 0.6231], ["O", 0.1474, 0.7163, 0.5348], ["O", 0.485, 0.7951, 0.5626], ["O", 0.5983, 0.1079, 0.8665], ["O", 0.4684, 0.4528, 0.9181], ["O", 0.9898, 0.5627, 0.9409], ["O", 0.5628, 0.2115, 0.7553], ["O", 0.1358, 0.6459, 0.4522], ["Si", 0.6955, 0.3994, 0.5323], ["Si", 0.3243, 0.092, 0.863], ["O", 0.7634, 0.9689, 0.6733], ["Ga", 0.0292, 0.1628, 0.4969], ["Si", 0.4661, 0.3027, 0.541], ["O", 0.9347, 0.324, 0.8338], ["O", 0.4895, 0.5223, 0.8479], ["O", 0.565, 0.0342, 0.5801], ["Si", 0.4177, 0.7835, 0.6032], ["O", 0.401, 0.9873, 0.8537], ["O", 0.7591, 0.7554, 0.6802], ["O", 0.1189, 0.498, 0.8638], ["Si", 0.1188, 0.5222, 0.6949], ["O", 0.9422, 0.947, 0.9798], ["O", 0.2284, 0.0604, 0.892], ["O", 0.9599, 0.3705, 0.53], ["O", 0.4839, 0.8129, 0.8906], ["O", 0.2755, 0.8528, 0.8895], ["O", 0.9735, 0.1633, 0.8812], ["O", 0.8974, 0.0363, 0.7519], ["Si", 0.4221, 0.484, 0.8109], ["O", 0.3757, 0.3297, 0.9689], ["O", 0.7726, 0.4308, 0.4948], ["Si", 0.1481, 0.3861, 0.8857], ["Si", 0.7229, 0.7338, 0.9572], ["Si", 0.5016, 0.3605, 0.6254], ["O", 0.6644, 0.4942, 0.8876], ["O", 0.4974, 0.7735, 0.4896], ["Si", 0.7353, 0.2597, 0.6565], ["Si", 0.3502, 0.4201, 0.9369], ["O", 0.0908, 0.5767, 0.654], ["O", 0.6501, 0.0491, 0.7981], ["Si", 0.159, 0.2219, 0.7319], ["O", 0.871, 0.5735, 0.6391], ["Ga", 0.323, 0.0961, 0.7739], ["O", 0.0586, 0.8468, 0.7855], ["O", 0.4912, 0.5583, 0.4803], ["Si", 0.9079, 0.7782, 0.5848], ["Si", 0.9662, 0.7731, 0.8086], ["O", 0.3299, 0.8826, 0.4477], ["Si", 0.2201, 0.8076, 0.5562], ["O", 0.9708, 0.5551, 0.4902], ["Si", 0.2158, 0.3584, 0.5208], ["O", 0.6724, 0.9044, 0.8579], ["Si", 0.6798, 0.0309, 0.8416], ["O", 0.5189, 0.4866, 0.613], ["Ga", 0.948, 0.1732, 0.7615], ["O", 0.6465, 0.6637, 0.4495], ["Si", 0.945, 0.4448, 0.9273], ["O", 0.4882, 0.1778, 0.5269], ["O", 0.8679, 0.8837, 0.4523], ["O", 0.0368, 0.4242, 0.7042], ["O", 0.6762, 0.0868, 0.5162], ["Si", 0.8847, 0.3991, 0.8006], ["Si", 0.3877, 0.8573, 0.8643], ["O", 0.3937, 0.5965, 0.7887], ["O", 0.5707, 0.2024, 0.9306], ["O", 0.7377, 0.7874, 0.9141], ["Si", 0.0255, 0.369, 0.5713], ["Si", 0.5301, 0.2057, 0.8854], ["O", 0.1102, 0.1525, 0.9736], ["Ga", 0.782, 0.7894, 0.8627], ["Si", 0.2298, 0.9486, 0.9175], ["Ga", 0.0027, 0.9426, 0.7447], ["O", 0.7789, 0.4517, 0.8225], ["O", 0.3113, 0.8513, 0.5251], ["O", 0.3669, 0.2445, 0.7757], ["Si", 0.5526, 0.9651, 0.6201], ["Si", 0.5557, 0.0669, 0.5361], ["O", 0.5648, 0.3834, 0.5251], ["O", 0.0634, 0.1167, 0.4487], ["O", 0.0799, 0.8657, 0.7116], ["O", 0.3149, 0.417, 0.8241], ["Si", 0.8669, 0.0897, 0.8896], ["O", 0.4013, 0.1839, 0.8826], ["O", 0.7316, 0.4927, 0.5618], ["O", 0.7841, 0.6451, 0.8537], ["O", 0.8681, 0.4668, 0.8915], ["O", 0.0135, 0.4843, 0.5918], ["O", 0.1276, 0.6817, 0.8994], ["O", 0.4668, 0.2988, 0.5863], ["O", 0.1356, 0.2863, 0.8535], ["O", 0.7073, 0.175, 0.6902], ["O", 0.652, 0.6535, 0.6004], ["O", 0.7848, 0.1454, 0.9209], ["O", 0.8023, 0.0752, 0.8501], ["Ga", 0.8943, 0.3914, 0.7129], ["O", 0.7451, 0.6059, 0.9592], ["O", 0.6777, 0.1319, 0.9876], ["O", 0.2719, 0.137, 0.8236], ["Ga", 0.9417, 0.5975, 0.7512], ["O", 0.9018, 0.9704, 0.9061], ["O", 0.2982, 0.9635, 0.956], ["Ga", 0.1374, 0.7654, 0.743], ["O", 0.8635, 0.1837, 0.4901], ["O", 0.1519, 0.9127, 0.5718], ["O", 0.4646, 0.6879, 0.63], ["O", 0.6287, 0.5725, 0.6689], ["Si", 0.4711, 0.308, 0.7582], ["O", 0.6183, 0.306, 0.639], ["O", 0.3859, 0.7935, 0.8245], ["O", 0.8927, 0.8474, 0.8362], ["O", 0.9342, 0.3804, 0.4532], ["O", 0.1925, 0.477, 0.5036], ["Ga", 0.1198, 0.6067, 0.503], ["O", 0.0501, 0.3681, 0.9167], ["O", 0.5905, 0.7658, 0.9595], ["O", 0.8258, 0.6992, 0.5602], ["O", 0.0218, 0.1485, 0.8065], ["O", 0.8501, 0.1104, 0.5598], ["O", 0.8923, 0.3859, 0.9655], ["O", 0.9514, 0.8767, 0.5578], ["Si", 0.0362, 0.9772, 0.5662], ["O", 0.6438, 0.87, 0.6244], ["O", 0.4336, 0.9052, 0.6215]]}, "structure_after_r2scan": {"lattice_angstrom": [[12.219, 0.0, 0.0], [0.0, 12.219, 0.0], [0.0, 0.0, 35.288]], "sites_fractional": [["In", 0.9817, 0.966, 0.426], ["In", 0.1957, 0.2093, 0.4352], ["In", 0.0233, 0.5221, 0.4295], ["In", 0.2536, 0.7397, 0.4311], ["In", 0.4587, 0.9537, 0.4309], ["In", 0.8196, 0.2532, 0.438], ["In", 0.5387, 0.5134, 0.4252], ["In", 0.767, 0.764, 0.4312], ["As", 0.1314, 0.3731, 0.3904], ["As", 0.3672, 0.1261, 0.3967], ["As", 0.1279, 0.8622, 0.3868], ["As", 0.3834, 0.6178, 0.3884], ["As", 0.6492, 0.356, 0.3952], ["As", 0.8791, 0.1172, 0.3854], ["As", 0.621, 0.8757, 0.3907], ["As", 0.8766, 0.624, 0.3889], ["In", 0.0027, 0.2535, 0.3457], ["In", 0.2496, 0.0003, 0.3477], ["In", 0.9979, 0.7472, 0.3447], ["In", 0.2534, 0.4987, 0.3458], ["In", 0.5002, 0.249, 0.3497], ["In", 0.7422, 0.9989, 0.3457], ["In", 0.4998, 0.75, 0.3458], ["In", 0.7501, 0.4957, 0.347], ["As", 0.125, 0.125, 0.303], ["As", 0.375, 0.375, 0.303], ["As", 0.125, 0.625, 0.303], ["As", 0.375, 0.875, 0.303], ["As", 0.625, 0.125, 0.303], ["As", 0.875, 0.375, 0.303], ["As", 0.625, 0.625, 0.303], ["As", 0.875, 0.875, 0.303], ["In", 0.0, 0.0, 0.2597], ["In", 0.25, 0.25, 0.2597], ["In", 0.0, 0.5, 0.2597], ["In", 0.25, 0.75, 0.2597], ["In", 0.5, 0.0, 0.2597], ["In", 0.75, 0.25, 0.2597], ["In", 0.5, 0.5, 0.2597], ["In", 0.75, 0.75, 0.2597], ["As", 0.125, 0.375, 0.2164], ["As", 0.375, 0.125, 0.2164], ["As", 0.125, 0.875, 0.2164], ["As", 0.375, 0.625, 0.2164], ["As", 0.625, 0.375, 0.2164], ["As", 0.875, 0.125, 0.2164], ["As", 0.625, 0.875, 0.2164], ["As", 0.875, 0.625, 0.2164], ["In", 0.0, 0.25, 0.1731], ["In", 0.25, 0.0, 0.1731], ["In", 0.0, 0.75, 0.1731], ["In", 0.25, 0.5, 0.1731], ["In", 0.5, 0.25, 0.1731], ["In", 0.75, 0.0, 0.1731], ["In", 0.5, 0.75, 0.1731], ["In", 0.75, 0.5, 0.1731], ["As", 0.125, 0.125, 0.1298], ["As", 0.375, 0.375, 0.1298], ["As", 0.125, 0.625, 0.1298], ["As", 0.375, 0.875, 0.1298], ["As", 0.625, 0.125, 0.1298], ["As", 0.875, 0.375, 0.1298], ["As", 0.625, 0.625, 0.1298], ["As", 0.875, 0.875, 0.1298], ["In", 0.995, 0.0073, 0.0858], ["In", 0.2503, 0.2536, 0.0837], ["In", 0.0056, 0.4946, 0.0881], ["In", 0.2438, 0.759, 0.087], ["In", 0.4912, 0.0081, 0.0878], ["In", 0.7482, 0.2479, 0.084], ["In", 0.5021, 0.4991, 0.085], ["In", 0.7496, 0.7471, 0.0873], ["As", 0.1218, 0.3817, 0.0395], ["As", 0.3715, 0.1226, 0.0412], ["As", 0.1223, 0.8847, 0.0441], ["As", 0.367, 0.6306, 0.0434], ["As", 0.6247, 0.3743, 0.039], ["As", 0.8661, 0.1196, 0.0394], ["As", 0.6249, 0.8852, 0.0481], ["As", 0.8768, 0.6145, 0.0472], ["In", 0.9995, 0.2441, 0.9973], ["In", 0.2135, 0.0357, 0.9981], ["In", 0.9757, 0.7659, 0.0077], ["In", 0.2176, 0.5396, 0.9993], ["In", 0.5049, 0.2365, 0.9969], ["In", 0.7681, 0.9552, 0.9972], ["In", 0.5029, 0.7566, 0.0081], ["In", 0.7812, 0.4743, 0.0], ["O", 0.3491, 0.3149, 0.5261], ["O", 0.8472, 0.5134, 0.7197], ["O", 0.0989, 0.6002, 0.7302], ["O", 0.3902, 0.3252, 0.6512], ["Si", 0.669, 0.0263, 0.6865], ["Si", 0.3298, 0.6698, 0.8066], ["Si", 0.1295, 0.6028, 0.8575], ["O", 0.9756, 0.2416, 0.5938], ["O", 0.0141, 0.1995, 0.7177], ["O", 0.0355, 0.6584, 0.8325], ["O", 0.1123, 0.6695, 0.9777], ["O", 0.9954, 0.0289, 0.6045], ["Ga", 0.7762, 0.5832, 0.6786], ["O", 0.6573, 0.9693, 0.9444], ["O", 0.7874, 0.7777, 0.9884], ["O", 0.8129, 0.3304, 0.6747], ["O", 0.5666, 0.2866, 0.8654], ["Si", 0.7169, 0.6049, 0.5634], ["Si", 0.913, 0.4198, 0.4962], ["Si", 0.658, 0.1045, 0.9419], ["Si", 0.0068, 0.2015, 0.843], ["O", 0.8587, 0.8143, 0.6221], ["O", 0.2779, 0.7325, 0.7714], ["Si", 0.5685, 0.5761, 0.6322], ["O", 0.4952, 0.3687, 0.7874], ["Ga", 0.6138, 0.8546, 0.9116], ["Si", 0.5521, 0.0415, 0.7606], ["O", 0.2519, 0.4572, 0.6942], ["O", 0.649, 0.6364, 0.5255], ["O", 0.2601, 0.3457, 0.9058], ["O", 0.1608, 0.2433, 0.4944], ["Si", 0.907, 0.1291, 0.5999], ["Si", 0.543, 0.4112, 0.8805], ["Si", 0.9697, 0.8924, 0.9345], ["O", 0.8076, 0.1597, 0.6281], ["O", 0.4996, 0.9453, 0.5121], ["O", 0.1546, 0.3197, 0.5632], ["Si", 0.7697, 0.4916, 0.8635], ["O", 0.7404, 0.2571, 0.5447], ["Si", 0.0519, 0.6549, 0.9365], ["O", 0.1451, 0.2824, 0.7675], ["O", 0.0936, 0.9142, 0.924], ["Si", 0.5713, 0.6411, 0.4891], ["Si", 0.7834, 0.1421, 0.5275], ["O", 0.5776, 0.0311, 0.6525], ["O", 0.2327, 0.2445, 0.6981], ["O", 0.2954, 0.7417, 0.5939], ["O", 0.0534, 0.0361, 0.5317], ["Ga", 0.2359, 0.2652, 0.8069], ["O", 0.4238, 0.3348, 0.7201], ["O", 0.0095, 0.6741, 0.6], ["O", 0.429, 0.995, 0.7651], ["Si", 0.4449, 0.826, 0.524], ["O", 0.2433, 0.6222, 0.8372], ["O", 0.9108, 0.7002, 0.773], ["O", 0.9624, 0.7561, 0.9352], ["Si", 0.322, 0.3423, 0.6905], ["O", 0.609, 0.9864, 0.7245], ["O", 0.3016, 0.5037, 0.9524], ["O", 0.8627, 0.293, 0.7631], ["O", 0.175, 0.0752, 0.7426], ["O", 0.9638, 0.4674, 0.7873], ["Si", 0.7593, 0.8288, 0.6518], ["Si", 0.9965, 0.5617, 0.6248], ["O", 0.1537, 0.6965, 0.5368], ["O", 0.4885, 0.774, 0.5635], ["O", 0.5844, 0.0653, 0.8638], ["O", 0.4701, 0.4051, 0.9185], ["O", 0.9841, 0.5431, 0.941], ["O", 0.5518, 0.1759, 0.756], ["O", 0.1408, 0.6304, 0.4545], ["Si", 0.6979, 0.3767, 0.5324], ["Si", 0.3113, 0.066, 0.8572], ["O", 0.7669, 0.9449, 0.6746], ["Ga", 0.0335, 0.142, 0.4985], ["Si", 0.4693, 0.2789, 0.5418], ["O", 0.9276, 0.3026, 0.835], ["O", 0.4798, 0.4827, 0.8498], ["O", 0.5719, 0.0091, 0.5787], ["Si", 0.4229, 0.7625, 0.6044], ["O", 0.3807, 0.959, 0.8457], ["O", 0.7591, 0.7313, 0.6814], ["O", 0.1141, 0.4728, 0.8649], ["Si", 0.1255, 0.5046, 0.6961], ["O", 0.9376, 0.9261, 0.9777], ["O", 0.23, 0.0427, 0.8918], ["O", 0.9627, 0.3537, 0.5319], ["O", 0.4766, 0.8374, 0.8987], ["O", 0.2697, 0.8325, 0.8899], ["O", 0.9617, 0.1391, 0.8807], ["O", 0.9194, 0.0089, 0.7485], ["Si", 0.4149, 0.4488, 0.8118], ["O", 0.3691, 0.3001, 0.9709], ["O", 0.7766, 0.4083, 0.4951], ["Si", 0.1426, 0.3603, 0.8864], ["Si", 0.7212, 0.7078, 0.9565], ["Si", 0.5038, 0.3349, 0.6268], ["O", 0.6594, 0.4666, 0.8875], ["O", 0.4906, 0.7472, 0.4906], ["Si", 0.737, 0.2355, 0.6586], ["Si", 0.3492, 0.3885, 0.9376], ["O", 0.0958, 0.5605, 0.6557], ["O", 0.6328, 0.006, 0.7957], ["Si", 0.1421, 0.2071, 0.7299], ["O", 0.8758, 0.5529, 0.6411], ["Ga", 0.3034, 0.0666, 0.77], ["O", 0.0698, 0.8311, 0.7867], ["O", 0.4996, 0.5336, 0.4806], ["Si", 0.9113, 0.7543, 0.5861], ["Si", 0.9755, 0.7556, 0.8078], ["O", 0.3287, 0.8764, 0.4494], ["Si", 0.2236, 0.7891, 0.5584], ["O", 0.974, 0.5385, 0.4923], ["Si", 0.218, 0.3378, 0.5233], ["O", 0.6734, 0.874, 0.8579], ["Si", 0.671, 0.9969, 0.8386], ["O", 0.5186, 0.4623, 0.6157], ["Ga", 0.9387, 0.1504, 0.761], ["O", 0.6472, 0.6515, 0.4503], ["Si", 0.9405, 0.424, 0.9278], ["O", 0.4893, 0.154, 0.5271], ["O", 0.8679, 0.8768, 0.4531], ["O", 0.0427, 0.4081, 0.7057], ["O", 0.6794, 0.0676, 0.5148], ["Si", 0.8797, 0.3766, 0.801], ["Si", 0.3853, 0.8391, 0.8664], ["O", 0.3955, 0.5643, 0.7905], ["O", 0.5457, 0.1589, 0.925], ["O", 0.7394, 0.7636, 0.914], ["Si", 0.0271, 0.3463, 0.5733], ["Si", 0.5212, 0.171, 0.8795], ["O", 0.1078, 0.1414, 0.9748], ["Ga", 0.786, 0.7628, 0.862], ["Si", 0.223, 0.9304, 0.9168], ["Ga", 0.0473, 0.9425, 0.7448], ["O", 0.7724, 0.4275, 0.8226], ["O", 0.314, 0.8359, 0.5275], ["O", 0.3523, 0.2118, 0.7733], ["Si", 0.5609, 0.9429, 0.6191], ["Si", 0.5603, 0.0445, 0.5351], ["O", 0.5676, 0.3588, 0.5251], ["O", 0.0674, 0.1017, 0.4499], ["O", 0.1195, 0.8516, 0.7142], ["O", 0.3044, 0.3853, 0.8234], ["Si", 0.852, 0.0693, 0.8876], ["O", 0.3936, 0.1638, 0.8696], ["O", 0.7326, 0.4712, 0.5617], ["O", 0.7826, 0.6188, 0.8549], ["O", 0.8631, 0.4416, 0.8921], ["O", 0.0177, 0.4591, 0.5953], ["O", 0.1277, 0.6565, 0.9], ["O", 0.4753, 0.2739, 0.587], ["O", 0.1278, 0.2601, 0.8544], ["O", 0.7112, 0.1499, 0.6926], ["O", 0.6533, 0.628, 0.6016], ["O", 0.7695, 0.1317, 0.9177], ["O", 0.7894, 0.052, 0.8476], ["Ga", 0.9025, 0.3637, 0.7133], ["O", 0.7395, 0.5796, 0.9582], ["O", 0.6551, 0.147, 0.9849], ["O", 0.2469, 0.1051, 0.8192], ["Ga", 0.9493, 0.5732, 0.7519], ["O", 0.8847, 0.9509, 0.9059], ["O", 0.2851, 0.9415, 0.9567], ["Ga", 0.1517, 0.7433, 0.7463], ["O", 0.8698, 0.1645, 0.4918], ["O", 0.1533, 0.8925, 0.574], ["O", 0.4683, 0.6659, 0.6313], ["O", 0.6322, 0.5482, 0.6704], ["Si", 0.4617, 0.2733, 0.7583], ["O", 0.619, 0.282, 0.6422], ["O", 0.4038, 0.7507, 0.8332], ["O", 0.8978, 0.8225, 0.8367], ["O", 0.9409, 0.3647, 0.4547], ["O", 0.195, 0.4571, 0.5065], ["Ga", 0.124, 0.5877, 0.505], ["O", 0.0451, 0.3457, 0.9181], ["O", 0.5905, 0.7452, 0.9591], ["O", 0.8272, 0.6769, 0.5619], ["O", 0.0124, 0.1276, 0.8063], ["O", 0.8477, 0.0855, 0.5612], ["O", 0.8888, 0.3688, 0.9669], ["O", 0.9533, 0.8537, 0.5591], ["Si", 0.037, 0.955, 0.5677], ["O", 0.6516, 0.8478, 0.6242], ["O", 0.4419, 0.884, 0.6225]]}, "definitions": "The barrier for holes is the channel's valence edge less the insulator's, and that for electrons is the insulator's conduction edge less the channel's. By our own rule, the glass's valence edge passes over one filled level for every 20 anions, which in oxides usually puts it 0.2 to 0.7 eV under the highest, and with nitrogen can put it further. Its conduction edge passes over up to as many empty levels that are spread over fewer than ten atoms.", "run_times": ["r²SCAN and HSE06 on the channel's crystal in our DFT code (8 atoms): 52 s on 16 vCPUs (AMD EPYC).", "melt, quench and vibrations of the glass with PET-MAD, 6 runs (116 atoms): 928 to 2,333 s each on 4 vCPUs (AMD EPYC, Intel Xeon).", "r²SCAN relaxation of the glass in our DFT code, 6 runs (116 atoms): 116 to 770 s each on 16 vCPUs (AMD EPYC, Intel Xeon).", "levels of the glass in our DFT code, once with HSE06 and twice with dielectric-dependent PBE0, 6 runs (116 atoms): 387 to 1,150 s each on 16 vCPUs (AMD EPYC, Intel Xeon).", "melt and quench of the insulator on the channel with PET-MAD, 10 runs (274 atoms): 625 to 1,544 s each on 16 vCPUs (AMD EPYC, Intel Xeon).", "r²SCAN relaxation of the stack in our DFT code, 10 runs (274 atoms): 348 to 526 s each on 16 vCPUs (AMD EPYC, Intel Xeon)."]}